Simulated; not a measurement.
{"formula": "MgZnTeSe", "space_group": "R3m", "property": "point defect", "of": {"defect": "Li on Zn's site"}, "method": {"name": "HSE06 supercell at one k-point, with the atoms held where r²SCAN+rVV10 left them after a search in PBEsol, and corrected for its size", "program": "VASP 6.6.1, with our DFT code for the band gap and the permittivities, and pydefect 0.10.1 for the correction"}, "notes": ["Charges from +1 to −1 were calculated, in a supercell of 48 atoms whose images lie 11.3 Å apart. There, at one mean-value k-point, away from Γ, VASP relaxed eight defect structures with PBEsol, and then, with r²SCAN+rVV10, the best at each charge that the defect held. A relaxation stops, often at its first step in the second functional, once it is predicted to gain under 4 meV more in the first or 8 meV in the second, and that gain is counted. One that runs out of steps may have up to 50 meV left. The size correction (after Kumagai and Oba) uses a static permittivity of 8.4.", "Only the nearest neighbours are listed, so longer bonds may be left out.", "The remaining notes are on the crystal's structure and ground state.", "The gap in r²SCAN+rVV10 is typically 20 to 30% too narrow, by our tests.", "With spin–orbit coupling a gap in r²SCAN+rVV10 is usually too narrow, so it needn't be nearer the real one than the gap without."], "caution": "Some of these results are doubtful; see the notes after them.", "structure": {"cell": {"a": 4.263, "c": 20.817}, "sites": [["Mg", "3a", 0, 0, 0], ["Zn", "3a", 0, 0, 0.4881], ["Te", "3a", 0, 0, 0.8654], ["Se", "3a", 0, 0, 0.37]], "relaxed_in": "r²SCAN+rVV10", "starting_structure": "a calculated one, made by putting other elements into a structure from the Materials Project or the Crystallography Open Database and relaxing it with the learned potential PET-OMat"}, "values": {"host_band_gap_eV": 2.54, "stable_charges": [0, -1], "transition_levels": [{"charges": "0/-1", "above_valence_band_eV": null, "below_conduction_band_eV": null}]}, "ground_state": {"method": "r²SCAN+rVV10", "program": "our DFT code", "energy_above_hull_meV_per_atom": 38, "magnetic_order": "none"}, "notes_on_the_results": {"notes": ["VASP then ran HSE06 on two of the defect's structures and on the perfect cell, with the atoms held. Those are the states that were stable in r²SCAN or might become so, and the hybrid hasn't tested any other charge. The valence-band top is the perfect cell's highest level, moved by r²SCAN's step from its k-point to the true top, and the gap of 2.5 eV is HSE06's by our DFT code. These values leave out spin–orbit coupling, which narrows the ground state's gap by 0.25 eV.", "A carrier is widely spread in the hybrid. In so small a cell its exchange with itself and the size correction then make its level too deep, so that isn't settled. In our tests such acceptors came out 0.15 to 0.35 eV deeper than measured.", "As the Fermi level rises through the gap, the defect's charge goes from 0 to −1. (0/−1) isn't settled, and came out 0.19 eV above the valence-band top and 2.35 eV below the conduction-band bottom. No positive state was found to be stable in the gap.", "Counting from the valence-band top, the study from r²SCAN+rVV10's energies, in the same gap, has (0/−1) shallow, about 0.11 eV from the valence-band top by a hydrogen-like model.", "At a charge of −1, it has 1 Se at 2.46 Å and 3 Te at 2.66 Å, where Zn had 1 Se at 2.46 Å and 3 Te at 2.63 Å. At a charge of 0, with one unpaired electron and 68% of the atoms' spin on six Te, it has 1 Se at 2.43 Å and 3 Te at 2.66 to 2.73 Å, where Zn had 1 Se at 2.46 Å and 3 Te at 2.63 Å.", "At a charge of 0 a carrier has a wide orbital, which in so small a cell gains up to 0.10 eV too much by exchange with itself, so it may be bound that much less.", "HSE06 often makes so wide a gap too narrow, by a few tenths of an eV or, in the widest, by over 2 eV, so levels may lie further from one edge or both than is given, and one just inside the true gap may be missed."], "on_the_method": {"known_error": "Only two deep acceptors' levels were checked, which were 0.06 and 0.13 eV deeper than measured."}}, "run_times": {"this_property": ["Our DFT code, r²SCAN single point, 2 runs (4 atoms): 8 s (108 k-points) and 24 s (392 k-points) on 4 vCPUs.", "Our DFT code, r²SCAN single point with band energies, 2 runs (4 atoms, 108 k-points): 4 s (bands at 3 k-points) and 12 s (bands at 68 k-points) on 4 vCPUs (Intel Xeon).", "Our DFT code, HSE06 single point (4 atoms, 108 k-points): 14 s on 16 vCPUs (AMD EPYC).", "Our DFT code, r²SCAN single point with band energies (4 atoms, 196 k-points, bands at 4 k-points): 7 s on 4 vCPUs (AMD EPYC).", "Our DFT code, r²SCAN DFPT Γ-point phonons, permittivity and Born charges with their ground state (4 atoms, 196 k-points, further k-points of its own for the field's response): 57 s on 4 vCPUs (AMD EPYC).", "pydefect, finite-size charge corrections, 8 runs: 2 to 3 s each on 4 vCPUs, summing to 21 s.", "Its runs, timed or not, include those on the perfect crystal, and the semilocal search for the defect's structures."]}}